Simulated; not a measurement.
{"formula": "Pt6Zn5In", "space_group": "Immm", "property": "Bader charges", "method": {"name": "r²SCAN, with Bader's analysis of the density", "program": "our DFT code", "known_error": "In our tests on over 100 crystals, our DFT code's and VASP's mean charges of an element differed by 0.01 e in the median, and by about 0.3 e at most, in perchlorates, where our DFT code's match a calculation with all the electrons."}, "notes": ["A Bader charge is not an oxidation state: in a salt it's usually smaller, and in an alloy it also counts how the atoms share the space.", "Our own script averages the atoms' charges, and gives any maximum of the density on a bond between two like atoms of a non-metal or metalloid to those atoms.", "Electrons between the atoms, as in an electride, count as an atom's unless the density has a maximum there.", "The values leave out spin–orbit coupling."], "structure": {"cell": {"a": 4.053, "b": 7.15, "c": 12.199}, "sites": [["Pt", "4g", 0, 0.2353, 0], ["Pt", "8l", 0, 0.2567, 0.3314], ["Zn", "2b", 0, 0.5, 0.5], ["Zn", "4i", 0, 0, 0.17], ["Zn", "4j", 0.5, 0, 0.331], ["In", "2c", 0.5, 0.5, 0]], "relaxed_in": "r²SCAN", "starting_structure": "a calculated one from the Alexandria database"}, "values": {"mean_charges_e": {"Pt": -0.71, "Zn": 0.66, "In": 0.94}, "mean_basin_volumes_Å3": {"Pt": 18.6, "Zn": 10.3, "In": 13.5}}, "ground_state": {"method": "r²SCAN", "program": "our DFT code", "energy_above_hull_meV_per_atom": 27, "magnetic_order": "none"}, "run_times": {"this_property": ["Our DFT code, r²SCAN single point with Bader charges (12 atoms, 480 k-points): 50 s on 4 vCPUs (AMD EPYC)."]}}